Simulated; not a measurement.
{"formula": "CsFeUSe3", "space_group": "Cmcm", "property": "orbital make-up of the electronic states", "method": {"name": "r²SCAN+rVV10, with Löwdin's projections of the states", "program": "our DFT code", "known_error": "In our tests on 61 crystals, our DFT code and VASP agreed within 0.05 eV on a centre and 1 point on a share nine times in ten, but another choice of orbitals often changes a share by 10 to 60% of itself, and typically moves a centre by 0.1 eV, or by 0.3 for an early metal's d and 0.7 for a metal's p."}, "notes": ["Our DFT code projects the states on free atoms' orbitals, made orthogonal by Löwdin's method, and our own script averages over energy, so counts and shares are approximate.", "A shell's centre is the mean energy of the middle 80% of its filled states, over all its element's atoms, and its marks are the means around their 10% and 90% points. Its count includes its share of the bonds, so a formally empty shell has one too.", "Energies are from the Fermi level, and states are counted down to −12 eV, or −17 for Cs 5p, U 6d and Se 4p. A shell may have gaps between its marks, so its centre is a mean and needn't be a level. Weight in a distant band can pull a mark far out, and the centre too.", "In reality the 5f states of U are much changed by spin–orbit coupling and by correlation, which are left out, so their figures are only a rough guide.", "Densities of states are of both spins, and are converged to about 5%, except beside narrow peaks and in dips. Those at the Fermi level are averaged over about 0.1 eV, so beside a steep edge they take in its tail.", "The empty d shell of Cs isn't projected on, though those of Ca, Sr and Ba are. So the other atoms' figures take in part of that weight, and can read up to about a fifth higher than they would beside one of those three.", "The rest of the states lies in shells that aren't named, such as most elements' outer s, or in no orbital, as between the atoms. Most metals' empty p shells aren't projected on, so their neighbours' counts and shares take in part of that weight.", "The d shell of U is wide enough to take in part of the neighbours' states, so its weight in the filled states and at the Fermi level can be too high.", "These states are calculated without spin–orbit coupling, which would split Cs 5p and Se 4p.", "The remaining notes are on the crystal's structure and ground state.", "A partly filled 5f shell has several states in r²SCAN, and a calculation can end in one that is up to 0.1 eV per atom above the lowest, with another gap and another ranking of the magnetic orders.", "The ground state's moments on uranium are the spins alone, without the orbital moments that spin–orbit coupling brings. The real moments on uranium, and their order, may be quite different, or they may vanish.", "r²SCAN puts the filled 5f levels of uranium too high and the empty ones too low, which can close a gap, and then makes its magnetic order unreliable.", "Without a U, r²SCAN+rVV10 can turn an insulating sulfide or selenide with moments into a metal, as r²SCAN did GaV₄S₈ in our tests, though most such metals had no gap in HSE06 either.", "r²SCAN+rVV10 can give a metal moments that are too large, or that the real one lacks, and can choose the wrong order."], "caution": "The crystal's structure or ground state is in some doubt; see the notes after the results.", "values": {"filled_shells": {"Cs 5p": {"electrons_per_atom": 6.0, "centre_eV": -9.32, "lower_mark_eV": -9.6, "upper_mark_eV": -9.0}, "Fe 3d": {"electrons_per_atom": 6.5, "centre_eV": -2.87, "lower_mark_eV": -4.6, "upper_mark_eV": -0.5}, "U 6d": {"electrons_per_atom": 2.5, "centre_eV": null, "lower_mark_eV": null, "upper_mark_eV": -1.3}, "U 5f": {"electrons_per_atom": 3.0, "centre_eV": -0.97, "lower_mark_eV": -2.9, "upper_mark_eV": -0.3}, "Se 4p": {"electrons_per_atom": 4.6, "centre_eV": -3.43, "lower_mark_eV": -4.9, "upper_mark_eV": -1.9}}, "states_at_the_fermi_level_per_eV_per_atom": 0.35, "mean_states_per_eV_per_atom_in_ranges_from_the_fermi_level": {"−1.5 to 0 eV": 0.49, "−0.3 to 0 eV": 0.49, "0 to 0.3 eV": 0.46, "0 to 1.5 eV": 0.84}, "shares_at_the_fermi_level_percent": {"Fe 3d": 41, "U 5f": 37, "U 6d": 10, "Se 4p": 8, "the rest": 3}, "states_at_the_fermi_level_per_eV_per_atom_of_its_element": {"Fe 3d": 0.86, "U 6d": 0.21, "U 5f": 0.78, "Se 4p": 0.056}}, "structure": {"cell": {"a": 4.136, "b": 16.021, "c": 10.602}, "sites": [["Cs", "4c", 0, 0.2571, 0.25], ["Fe", "4c", 0, 0.5269, 0.25], ["U", "4a", 0, 0, 0], ["Se", "4c", 0, 0.9368, 0.25], ["Se", "8f", 0, 0.3831, 0.5629]], "relaxed_in": "r²SCAN+rVV10", "starting_structure": "a calculated one from the Alexandria database"}, "ground_state": {"method": "r²SCAN+rVV10", "program": "our DFT code", "energy_above_hull_meV_per_atom": 0, "magnetic_order": "ferrimagnetic", "kind_of_order_is_decided_in_this_method": false}, "notes_on_the_results": {"notes": ["Part of U 6d lies far down, among the s bands, which pull its lower mark down to −13.3 eV, and can pull its centre too, which comes out at −4.65 eV, so neither is given as a value.", "Within 1.5 eV of the Fermi level the density of states, per eV and atom and averaged over about 0.1 eV, is highest (2.47) at the upper end of that range. Unaveraged, it is under 0.002, as in a gap or a very light band, from about −1.18 to −0.98 eV.", "The remaining notes are on the crystal's structure and ground state.", "The magnetic order is undecided, since the lowest states are too close to rank with confidence."]}, "run_times": {"this_property": ["Our DFT code, r²SCAN+rVV10 single point with density of states, 2 runs (12 atoms, 1,792-point k-mesh for the density of states, spin-polarised): 8.5 min (845 k-points) and 19 min (324 k-points) on 16 vCPUs (Intel Xeon)."]}}